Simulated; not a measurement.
{"formula": "CdSe", "space_group": "P6_3mc", "property": "relaxed structure and ground state", "method": {"name": "r²SCAN+D3", "program": "dft", "in_general": "The crystal is relaxed with density functional theory in a plane-wave PAW code, using r²SCAN+D3, with spin. That is r²SCAN, a meta-GGA functional, with the D3(BJ) correction for dispersion forces. DFT starts from a learned potential's guess (PET-MAD or PET-OMat) where that lies near the starting structure, and from the starting structure too where the guess goes far. A few collinear magnetic orders are tried wherever a moment survives, and the relaxation keeps the starting symmetry unless such an order lowers it. All this is at 0 K, for perfectly ordered crystals, without zero-point energy, spin–orbit coupling or a Hubbard U. D3 adds an attraction between pairs of atoms, whose strength goes by their elements and their numbers of neighbours. It is used with Becke–Johnson damping and without its three-body term. D4 has one, but its pair terms differ too, since they depend on charges and have other fitted numbers. In the binding between layers, chains or molecules, that difference outweighed the triples in about half of 38 crystals that we compared. For some elements the pairs' strength can change abruptly with the number of neighbours, which put steps of up to 75 meV per atom in the energies of their measured crystals as we scaled the cells. Such steps turned up with Cr, Mn, Fe, Co, Ni, Ge, Mo, Tc, Ru, Pd, In, Sn, W, Re, Tl and Pb, though seldom with some of them."}, "values": {"volume_Å3_per_atom": 28.4, "density_g_per_cm3": 5.59, "formation_energy_eV_per_atom": -0.739, "band_gap_eV": 1.14, "least_direct_gap_eV": 1.14, "magnetic_order": "none"}, "structure": {"cell": {"a": 4.317, "c": 7.041}, "sites": [["Cd", "2b", "1/3", "2/3", 0], ["Se", "2b", "1/3", "2/3", 0.3759]], "relaxed_in": "r²SCAN+D3", "starting_structure": "a measured one from the Crystallography Open Database", "before_relaxation": {"space_group": "P6_3mc", "cell": {"a": 4.299, "c": 7.01}, "sites": [["Cd", "2b", "1/3", "2/3", 0], ["Se", "2b", "1/3", "2/3", 0.3768]]}}, "measured": ["Measured at an unlisted temperature: a = 4.299 Å and c = 7.010 Å (Freeman et al., Acta Crystallographica A, 1977; COD 9016056). The relaxed volume is 1.3% larger. In the measured cell, the relaxed fractional coordinates put every atom within 0.01 Å of its measured place."], "notes_on_the_results": {"notes": ["Relaxed CdSe: space group P6_3mc, 4 atoms in the primitive cell, 28.40 Å³ per atom, 5.59 g/cm³", "Neighbours: Cd has 4 Se (3 at 2.64 and 1 at 2.65 Å) [CdSe₄ tetrahedron]. Se has 4 Cd (3 at 2.64 and 1 at 2.65 Å).", "Formation energy: −0.739 eV per atom, from hcp Cd (space group P6_3/mmc) and trigonal Se (space group P3_121).", "Magnetism: no moments survive from a start with parallel spins.", "Band gap (r²SCAN+D3): 1.14 eV, direct, at Γ."]}, "run_times": {"this_calculation": ["r²SCAN+D3 single point, 2 runs (4 atoms): 7 s (486 k-points) and 12 s (108 k-points, spin-polarised) on 4 vCPUs (Intel Xeon).", "r²SCAN+D3 relaxation (4 atoms, 108 k-points, 4 steps): 12 s on 4 vCPUs (Intel Xeon).", "r²SCAN+D3 single point with band energies, 2 runs (4 atoms, 108 k-points): 4 s (bands at 3 k-points) and 18 s (bands at 64 k-points) on 4 vCPUs (Intel Xeon).", "s-dftd3, D3 dispersion energies at several volumes (4 atoms): 2 s on 4 vCPUs (AMD EPYC).", "Together these used 3.7 vCPU-minutes."]}}